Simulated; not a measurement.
{"formula": "MgZn7O8", "space_group": "P3m1", "property": "point defect", "of": {"defect": "interstitial H"}, "method": {"name": "r²SCAN supercell at one k-point, searched from several starting structures in PBEsol, relaxed in VASP, given its energies by single points in our DFT code, corrected for its size, and set against HSE06's band edges", "program": "VASP 6.6.1 for the supercells' structures, with our DFT code for their energies, our DFT code for the band edges and the permittivity, and pydefect 0.10.1 for the correction", "known_error": "Hydrogen's levels were 0.07 eV from measured ones on average in eight semiconductors; formation energies were 0.5 eV off for Schottky and Frenkel pairs, nearly all in halides, and a like calculation of neutral oxygen vacancies was 0.8 eV off. All those tests but the oxygen vacancies' had VASP's energies for the supercells, and not our DFT code's. The cells weren't relaxed again in our DFT code, which would usually change the energies only slightly."}, "notes": ["Charges from +1 to −1 were calculated, in a supercell of 96 atoms whose images lie 10.4 Å apart. There, at one mean-value k-point, away from Γ, VASP relaxed twelve defect structures with PBEsol, and then, with r²SCAN, the best at each charge that the defect held. A relaxation stops, often at its first step in the second functional, once it is predicted to gain under 4 meV more in the first or 8 meV in the second, and that gain is counted. One that runs out of steps may have up to 50 meV left. The size correction (after Kumagai and Oba) uses a static permittivity of 8.2 to 9.1 by axis.", "Only its likeliest places were calculated, so a lower one may have been missed. Only the nearest neighbours are listed, so longer bonds may be left out. HSE06 often makes so wide a gap too narrow, by a few tenths of an eV or, in the widest, by over 2 eV, so levels may lie further from one edge or both than is given, and one just inside the true gap may be missed. The edges' error also passes into the formation energies of charged states, and of those with a shallow or localised carrier.", "The remaining notes are on the crystal's structure and ground state.", "The gap of an oxide of Zn, Cd, In or tetravalent Sn in r²SCAN is often half the real one."], "caution": "Some of these results are doubtful; see the notes after them.", "structure": {"cell": {"a": 6.478, "c": 5.199}, "sites": [["Mg", "1a", 0, 0, 0], ["Zn", "1b", "1/3", "2/3", 0.4987], ["Zn", "3d", 0.5007, 0.4993, 0.998], ["Zn", "3d", 0.8332, 0.1668, 0.5005], ["O", "1a", 0, 0, 0.3792], ["O", "1b", "1/3", "2/3", 0.8799], ["O", "3d", 0.5001, 0.4999, 0.3796], ["O", "3d", 0.8342, 0.1658, 0.8809]], "relaxed_in": "r²SCAN", "starting_structure": "a calculated one from the Materials Project"}, "values": {"host_band_gap_eV": 2.82, "stable_charges": [1, 0], "transition_levels": [{"charges": "+1/0", "above_valence_band_eV": 2.77, "below_conduction_band_eV": 0.04, "kind": "shallow donor"}], "formation_energy_with_fermi_level_at_valence_band_top_eV": {"+1": -1.0, "0": 1.77}, "formation_energy_with_fermi_level_in_mid_gap_eV": 0.41, "growth_for_these_energies": {"favours_the_defect": "most", "chemical_potentials_from_elements_at_0_K_eV": {"H": -0.71}, "in_equilibrium_with": ["H₂ gas at 1000 K and 1 bar"]}}, "ground_state": {"method": "r²SCAN", "program": "our DFT code", "energy_above_hull_meV_per_atom": 12, "magnetic_order": "none"}, "notes_on_the_results": {"notes": ["Aligned by the mean electrostatic potential, HSE06's valence-band top lies 0.92 eV below r²SCAN's, and its conduction-band bottom 0.36 eV above r²SCAN's, whose gap is 1.54 eV with the supercell's settings. Unless it is said below, a deep level stays put while those edges move, so its depth changes by that edge's shift.", "The formation energies and levels are from single points in our DFT code with r²SCAN, at the same k-point, on the structures that VASP relaxed: the perfect cell's and the defect's at charges of +1, 0 and −1. The elements' energies are our DFT code's too, as the chemical potentials are. The structures, the spins, the orbitals that decide which states count and the band masses are VASP's. So are r²SCAN's own gap and band edges above.", "The level (+1/0) is shallow: no deeper state of its electron was found by a search that began in PBEsol, and a hydrogen-like model with a calculated band mass of 0.23 free-electron masses binds it by roughly 0.044 eV.", "At a charge of +1, it has 1 O at 0.96 Å, and one Zn atom has moved 0.8 Å away from it.", "With the Fermi level at the valence-band top, the formation energy is 5.45 eV at a charge of −1. By these runs that charge is never stable, and in a larger cell the defect may not keep it.", "H₂ is taken as no richer than at 1000 K and 1 bar, and all else is at 0 K. Steam and hydrogen's other gaseous compounds are counted only as solids at 0 K, so in a crystal that hydrogen reduces easily the true formation energy is higher. With the Fermi level less than 1.00 eV above the valence-band top its energy is below zero, so it would form until it had pushed the Fermi level back."]}, "run_times": {"this_property": ["Our DFT code, r²SCAN single point, 5 runs: from 10 s (16 atoms, 60 k-points) to 2.5 min (97 atoms, 1 k-point, spin-polarised) on 4 vCPUs (Intel Xeon), summing to 5.3 min.", "Our DFT code, HSE06 single point (16 atoms, 60 k-points): 25 s on 16 vCPUs (AMD EPYC).", "Our DFT code, r²SCAN single point with band energies (16 atoms, 150 k-points, bands at 4 k-points): 10 s on 4 vCPUs (AMD EPYC).", "Our DFT code, r²SCAN DFPT Γ-point phonons, permittivity and Born charges with their ground state (16 atoms, 150 k-points, further k-points of its own for the field's response): 1.8 min on 16 vCPUs (Intel Xeon).", "pydefect, finite-size charge corrections, 12 runs: 1 to 3 s each on 4 vCPUs, summing to 27 s.", "Its runs, timed or not, include those on the perfect crystal, and any on an element, but not those behind its hull of competing phases."]}}